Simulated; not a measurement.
{"formula": "MgCd3Te4", "space_group": "P-43m", "property": "core-level shift in X-ray photoemission", "of": {"line": "Mg 2p", "reference": "magnesium, in space group 194"}, "method": {"name": "r²SCAN without spin–orbit coupling, with a core electron taken out of one atom in a supercell of 32 atoms, and the valence electrons relaxed (ΔSCF). Our own script subtracts the reference crystal's result", "program": "VASP 6.6.1, with our DFT code and pydefect 0.10.1 for a charged supercell's images", "known_error": "In our tests on 31 lines of mostly covalent crystals with a gap and no oxygen or halogen, it missed the measured shifts by 0.3 eV on average, usually too high, and by about 0.9 in diamond, AlN and ZnS, while in ionic oxides most shifts were about 1 eV too high."}, "notes": ["The hole leaves the supercell charged. The screening part includes a correction of +0.30 eV for its periodic images, with the electrons' permittivity of 6.7 that our DFT code gives in r²SCAN.", "Counted from the valence band's top, as the known error's measurements of such crystals are too, a shift tells as much of that top as of the atom's charge. Counted from the Fermi level, as most spectra are, the line would lie higher by up to that top's real distance from the conduction band. The top is r²SCAN's, whose error differs between kinds of state, so a small shift between two crystals with unlike tops may be the functional's.", "If the valence band's top is mainly of the p states of Te, spin–orbit coupling would raise it, and the shift with it, by tenths of an eV.", "A positive shift is a higher binding energy than the reference's. The initial-state part is from the level's depth in the ground state, and the screening part is positive where the hole is screened less well than in the reference. Satellites, vibrations and surfaces are left out.", "The level's depth is from the crystal's own cell, and the screening part from two runs of the supercell with the same settings, with the hole and without. There the hole's atom is a species of its own, and the others may have softer PAW files.", "The reference was calculated at its measured structure.", "The remaining notes are on the crystal's structure and ground state.", "The gap in r²SCAN+rVV10 is typically 20 to 30% too narrow, by our tests.", "With spin–orbit coupling a gap in r²SCAN+rVV10 is usually too narrow, so it needn't be nearer the real one than the gap without."], "values": {"binding_energy_from_the_valence_band_top_eV": 49.77, "binding_energy_shift_eV": 0.27, "initial_state_part_eV": -0.65, "screening_part_eV": 0.93, "counted_from": "the valence band's top", "reference_counted_from": "the Fermi level"}, "structure": {"cell": {"a": 6.496}, "sites": [["Mg", "1a", 0, 0, 0], ["Cd", "3c", 0, 0.5, 0.5], ["Te", "4e", 0.2472, 0.2472, 0.2472]], "relaxed_in": "r²SCAN+rVV10", "starting_structure": "an ordered model of a disordered alloy, made by putting other elements into a structure from the Materials Project or the Crystallography Open Database and relaxing it with the learned potential PET-OMat"}, "ground_state": {"method": "r²SCAN+rVV10", "program": "our DFT code", "energy_above_hull_meV_per_atom": 2, "magnetic_order": "none"}, "run_times": {"this_property": ["Our DFT code, r²SCAN DFPT permittivity and Born charges with their ground state (8 atoms, 5×5×5 k-mesh, further k-points of its own for the field's response): 38 s on 16 vCPUs (AMD EPYC).", "pydefect, image-charge correction: 2 s on 4 vCPUs (AMD EPYC).", "Its runs, timed or not, include those on its reference."]}}